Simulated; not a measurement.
{"formula": "LaCuSi", "space_group": "P6_3/mmc", "property": "band gap", "method": {"name": "HSE06, without phonons or spin–orbit coupling", "program": "our DFT code", "known_error": "In our tests HSE06 closed several narrow gaps, of up to 0.3 eV, and an optical one of 0.75 eV. A zero can also be false where the real crystal has a lower symmetry."}, "structure": {"cell": {"a": 4.215, "c": 8.389}, "sites": [["La", "2a", 0, 0, 0], ["Cu", "2c", "1/3", "2/3", 0.25], ["Si", "2d", "1/3", "2/3", 0.75]], "relaxed_in": "r²SCAN", "starting_structure": "a measured one from the Crystallography Open Database"}, "values": {"band_gap_eV": 0.0}, "ground_state": {"method": "r²SCAN", "program": "our DFT code", "energy_above_hull_meV_per_atom": 0, "band_gap_eV": 0.0, "magnetic_order": "none"}, "notes_on_the_results": {"notes": ["The remaining notes are on the crystal's structure and ground state.", "An estimate puts this formula's other structure higher. It rests on a stored DFT result in VASP's r²SCAN, shifted by a fit to the scale of our DFT code's r²SCAN. Only the shift depends on a structure that a learned potential relaxed."]}, "run_times": {"this_property": ["Our DFT code, HSE06 single point with band energies (6 atoms, 196 k-points, bands at 3 k-points): 55 s on 16 vCPUs (Intel Xeon)."]}}